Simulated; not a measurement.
{"subject": "Diffusion of one P adatom on Rh(111)", "series": ["Adatoms on Rh(111), in which the adatom changes", "P adatoms on metals' close-packed faces, in which the substrate's metal changes"], "substrate": "The cell has Rh₆₄ and one adatom, in 10.69 × 10.69 Å at 60°, and is 22.1 Å high. It was cut from the fcc crystal (a = 3.780 Å in PBEsol), with close-packed rows along x, and its lowest 32 atoms are held. The clean slab was relaxed in each semilocal method, also from one random shake, which found nothing lower by over 0.02 eV. No other reconstruction was tried, whatever the real face does.", "method": {"PBEsol": "Plane-wave PAW in the DFT code, with a cutoff of 420 eV (the middle of a smooth one), 3 × 3 k-points centred on Γ, Gaussian smearing of 0.15 eV extrapolated to zero, and a dipole correction. Sites and saddles were run without spin, unless a test of each found a lower magnetic state. Each site and saddle is converged to 0.03 eV/Å on DFT's own forces, and each saddle's DFT curvature along its path is negative or nearly zero, unless a doubt says otherwise. Forces had an SCF tolerance of 1e-6 eV an atom, which is looser than the default. Each energy had the default, and the program's search for lower electronic states. In a magnetic slab that search keeps the order of the slab's moments.", "r²SCAN+rVV10": "Converged in the same way at its own lattice constant (+0.2%), with a cutoff of 450 eV. Its points began at PBEsol's, and it had no search of its own for other sites or paths.", "RPBE": "Converged in the same way at its own lattice constant (+1.9%), with a cutoff of 420 eV. Its points began at PBEsol's, and it had no search of its own for other sites or paths.", "search": "The learned potential PET-MAD-S v1.6.0, corrected to this case's 10 PBEsol points, proposed the structures. From 6 unlike places it found 2 sites and traced 2 paths between sites. Exchange with the surface's atoms isn't covered. Every energy here is DFT's, but which sites a saddle joins, and the stability of each point in other directions, rest on that corrected potential.", "left_out": "The energies have no zero-point or thermal part, and no spin–orbit coupling. The cell is neutral, and the surface has no defects but those named."}, "known_errors": ["Against 87 measured barriers on flat faces, mostly of metals, r²SCAN+rVV10's median error is 26% (0.08 eV), more often too high than too low, which misses our mark of 20%. Between cases that share an adatom or a substrate and differ by over 0.1 eV, it has the right order in 169 of 186 pairs, with a mean error of 47% of the mean difference. The measurements have errors too, and those of different laboratories sometimes differ severalfold. On the 67 that all three have, the median errors are 25% in r²SCAN+rVV10, 26% in PBEsol and 19% in RPBE.", "Against 26 measured adsorption energies of metal atoms, nearly all on metals, r²SCAN+rVV10's median error is 26% (0.53 eV; always guessing the measured median gives 15%), and it binds too strongly in 21. That misses our mark of 10%.", "A harder search from other starts, begun on another potential, was made for 24 random cases of this sort. It changed none of 31 barriers by over 0.03 eV, and 2 more had a value in only one of the searches. Rearranged structures are only met by chance, and it met one over 0.1 eV below the usual search's lowest in 1 of those cases. In one its lowest site was 1.6 eV (20%) higher.", "In 15 random cases on flat metals, two more layers with a finer k-mesh and more vacuum changed barriers by a mean of 0.01 eV (2% of their mean size) and at most 0.03 eV, and adsorption energies by a mean of 0.04 eV (1% or less of their mean size) and at most 0.14 eV. In 1 case the larger cell gave no barrier. In one more the two cells' lowest sites were unlike structures, 2.8 eV apart.", "In 11 random cases on flat metals, a wider cell changed barriers by a mean of 0.01 eV (3% of their mean size) and at most 0.07 eV, and adsorption energies by a mean of 0.04 eV (1% of their mean size) and at most 0.11 eV. In one more the two cells' lowest sites were unlike structures, 1.1 eV apart."], "meanings": "An adsorption energy is from the clean slab and the free atom, and is negative where the atom binds. A barrier for hopping is the highest saddle on the lowest route that was found from the adatom's lowest site to a copy of it, less that site's energy. A structure counts as rearranged, and not as a site, if an atom of the slab has left its place, or if the adatom lies over 2 Å below where it would touch the slab from above (by covalent radii).", "doubts": ["Some of these results are doubtful; see the notes after them."], "energies_eV": {"barrier for hopping, in the easiest direction": {"PBEsol": 0.44, "r²SCAN+rVV10": 0.465, "RPBE": 0.431}, "adsorption energy": {"PBEsol": -6.062, "r²SCAN+rVV10": -5.747, "RPBE": -5.104}}, "agreement_between_methods": ["The barrier for hopping spans 0.034 eV among these 3 methods, or 8% of their mean size.", "The adsorption energy spans 0.958 eV among these 3 methods, or 17% of their mean size.", "They agree on the sign of each energy that more than one of them gives."], "rates_per_second": {"about": "At 25, 100, 250 and 400 °C, for crossing one copy of that saddle from the site that its barrier counts from, by transition-state theory with no tunnelling or recrossing. Every method takes PBEsol's prefactors, which treat the adatom alone, on a held slab, as a quantum harmonic oscillator. The prefactors haven't been checked against measurements, and an error of 0.1 eV in a barrier changes a rate 49-fold at 25 °C and 5.6-fold at 400 °C.", "hopping, in the easiest direction": {"prefactor": "5.7e12, 5.7e12, 5.6e12, 5.6e12 (from vibrations of 7.2, 7.2 and 10.9 THz at the site, and 9.0 and 11.3 THz across the saddle)", "PBEsol": "2.1e5, 6.5e6, 3.3e8, 2.9e9", "r²SCAN+rVV10": "7.9e4, 3.0e6, 1.9e8, 1.9e9", "RPBE": "3.0e5, 8.6e6, 4.0e8, 3.3e9", "fastest_over_slowest": "3.8, 2.9, 2.1, 1.8"}}, "routes_in_PBEsol": {"barrier for hopping, in the easiest direction": "Routes of this height span the whole plane. On the corrected potential one of them has 2 moves, of 1.5 and 1.5 Å, and advances by (-2.7, 0.0) Å."}, "sites_and_saddles_in_PBEsol": {"lowest site": {"place": "an hcp hollow (above an atom of the second layer)", "nearest_neighbours_A": "3 Rh at 2.23", "height_over_the_clean_slab's_outermost_atom_A": 1.62, "most_displaced_atom_of_the_slab": "Rh, by 0.10 Å", "adatom's_Bader_charge_e": 0.19, "adatom's_Hirshfeld_moment_muB": 0.0, "change_in_the_work_function_eV": -0.01, "atoms_around_the_adatom_A": "P 0.00 0.00 0.00; Rh 1.40 0.81 -1.54; Rh 0.00 -1.62 -1.54; Rh -1.40 0.81 -1.54; Rh 2.70 -1.56 -1.62; Rh 0.00 3.12 -1.62; Rh -2.70 -1.56 -1.62; Rh 0.00 0.00 -3.77"}, "saddle of the hop": {"energy_over_the_lowest_site_eV": 0.44, "place": "a bridge", "nearest_neighbours_A": "2 Rh at 2.18", "height_over_the_clean_slab's_outermost_atom_A": 1.66, "most_displaced_atom_of_the_slab": "Rh, by 0.11 Å", "adatom's_Bader_charge_e": 0.17, "adatom's_Hirshfeld_moment_muB": 0.0, "change_in_the_work_function_eV": -0.01, "adatom's_rough_share_of_the_motion_along_the_path": 0.87, "atoms_around_the_adatom_A": "P 0.00 0.00 0.00; Rh 0.72 1.25 -1.63; Rh -0.72 -1.25 -1.63; Rh 1.95 -1.13 -1.57; Rh -2.01 1.16 -1.58; Rh -0.70 0.40 -3.82; Rh 3.36 1.18 -1.66; Rh 0.65 -3.50 -1.66; Rh -0.69 3.51 -1.67; Rh -3.39 -1.16 -1.67"}, "other site 1": {"energy_over_the_lowest_site_eV": 0.054, "place": "an fcc hollow (above no atom of the second layer)", "nearest_neighbours_A": "3 Rh at 2.24", "height_over_the_clean_slab's_outermost_atom_A": 1.69, "most_displaced_atom_of_the_slab": "Rh, by 0.10 Å", "adatom's_Bader_charge_e": 0.19, "adatom's_Hirshfeld_moment_muB": 0.0, "change_in_the_work_function_eV": 0.0, "atoms_around_the_adatom_A": "P 0.00 0.00 0.00; Rh -1.36 -0.79 -1.59; Rh 0.00 1.57 -1.60; Rh 1.36 -0.79 -1.59; Rh -2.71 1.56 -1.68; Rh 0.00 -3.12 -1.68; Rh 2.71 1.56 -1.68; Rh -1.33 0.77 -3.82; Rh 0.00 -1.54 -3.82; Rh 1.33 0.77 -3.82"}}, "clean_surface": {"work_function_eV": {"PBEsol": 5.29, "r²SCAN+rVV10": 5.21, "RPBE": 4.95}, "top_layer's_d_band_centre_from_the_Fermi_level_eV": {"PBEsol": {"Rh": -1.87}}, "largest_Hirshfeld_moment_of_an_atom_muB": {"PBEsol": 0.0, "r²SCAN+rVV10": 0.5, "RPBE": 0.0}}, "free_atom": {"moment_muB": {"PBEsol": 3.0, "r²SCAN+rVV10": 3.0, "RPBE": 3.0}}, "notes_on_the_results": {"doubts": ["The clean slab is magnetic in r²SCAN+rVV10 (up to 0.50 μB on an atom), but not in PBEsol and RPBE. That magnetism may be an error of the functional, which its values then carry."]}, "run_times": ["r²SCAN+rVV10 relaxation of a bulk metal in the DFT code (1 atoms): 9 s on 8 vCPUs (AMD EPYC).", "r²SCAN+rVV10 relaxation of a clean slab (64 atoms): 1,197 s on 16 vCPUs (AMD EPYC).", "PBEsol relaxation of a bulk metal in the DFT code (1 atoms): 8 s on 8 vCPUs (AMD EPYC).", "PBEsol relaxation of a clean slab, 2 runs (64 atoms): 31 to 162 s each on 16 vCPUs (AMD EPYC).", "search for sites and paths on the learned potential PET-MAD-S v1.6.0 (65 atoms): 101 s on 8 vCPUs (AMD EPYC).", "PBEsol single points that steer the search in the DFT code (65 atoms): 23 s on one H100.", "search for sites and paths on the learned potential PET-MAD-S v1.6.0, corrected to the DFT points so far, 2 runs (65 atoms): 117 to 155 s each on 8 vCPUs (AMD EPYC, Intel Xeon).", "PBEsol points that settle a minimum, and its search for lower states, in the DFT code, 2 runs (65 atoms): 28 to 30 s each on one H100.", "PBEsol points that settle a saddle, and its search for lower states, in the DFT code (65 atoms): 34 s on one H100.", "PBEsol single point of a clean slab, with the search for lower states, in the DFT code (64 atoms): 168 s on 16 vCPUs (AMD EPYC).", "PBEsol states of a free atom in the DFT code (1 atoms): 12 s on 8 vCPUs (AMD EPYC).", "PBEsol single points for the adatom's vibrations in the DFT code, 2 runs (65 atoms): 22 to 25 s each on one H100.", "r²SCAN+rVV10 single point of a clean slab, with the search for lower states, in the DFT code (64 atoms): 282 s on 16 vCPUs (AMD EPYC).", "r²SCAN+rVV10 states of a free atom in the DFT code (1 atoms): 36 s on 8 vCPUs (AMD EPYC).", "r²SCAN+rVV10 points that settle a minimum, and its search for lower states, in the DFT code, 2 runs (65 atoms): 31 to 34 s each on one H100.", "r²SCAN+rVV10 points that settle a saddle, and its search for lower states, in the DFT code (65 atoms): 48 s on one H100.", "RPBE relaxation of a bulk metal in the DFT code (1 atoms): 8 s on 8 vCPUs (AMD EPYC).", "RPBE relaxation of a clean slab, 2 runs (64 atoms): 42 to 255 s each on 16 vCPUs (AMD EPYC).", "RPBE single point of a clean slab, with the search for lower states, in the DFT code (64 atoms): 211 s on 16 vCPUs (AMD EPYC).", "RPBE states of a free atom in the DFT code (1 atoms): 13 s on 8 vCPUs (AMD EPYC).", "RPBE points that settle a minimum, and its search for lower states, in the DFT code, 2 runs (65 atoms): 31 to 37 s each on one H100.", "RPBE points that settle a saddle, and its search for lower states, in the DFT code (65 atoms): 38 s on one H100."]}